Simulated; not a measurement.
{"formula": "Ca2MgSb2", "space_group": "Cmc2_1", "property": "band gap", "method": {"name": "HSE06, without phonons or spin–orbit coupling, but for the values that name the coupling", "program": "dft", "known_error": "In our tests on 150 semiconductors to which it gave 1 to 4 eV, HSE06 missed the measured gap by 0.3 eV on average, and was up to about 1 eV too narrow in ionic ones."}, "notes": ["HSE06's band edges were sought on its k-mesh, at points where the ground state's bands lie at or near their edges, and where its own levels pointed to a narrower gap. So a place that symmetry doesn't fix is usually taken from those bands, and is only rough.", "The change that spin–orbit coupling makes to the gap is from HSE06 made self-consistent with it.", "In our tests on 16 gaps under 4 eV, HSE06 with the coupling was 0.2 eV narrower than measured on average, and it can be 1 eV narrower in an ionic crystal.", "Coordinates of k are in the reciprocal axes of the conventional cell."], "structure": {"cell": {"a": 4.631, "b": 17.309, "c": 7.39}, "sites": [["Ca", "4a", 0, 0.0254, 0], ["Ca", "4a", 0, 0.1987, 0.3209], ["Mg", "4a", 0, 0.4013, 0.1663], ["Sb", "4a", 0, 0.177, 0.767], ["Sb", "4a", 0, 0.4349, 0.7834]], "relaxed_in": "r²SCAN+rVV10", "starting_structure": "a calculated one from the Open Quantum Materials Database"}, "values": {"band_gap_eV": 1.01, "gap_type": "indirect", "valence_top_at": "Γ", "conduction_bottom_at": "zone-boundary point k = (0, 1, 0)", "least_direct_gap_eV": 1.34, "least_direct_gap_at": "near k = (0, 0.5, 0)", "band_gap_with_spin_orbit_eV": 0.85, "least_direct_gap_with_spin_orbit_eV": 1.23}, "ground_state": {"method": "r²SCAN+rVV10", "program": "dft", "energy_above_hull_meV_per_atom": 0, "band_gap_eV": 0.81, "band_gap_with_spin_orbit_eV": 0.68, "magnetic_order": "none"}, "run_times": {"this_property": ["HSE06 single point with band energies, 2 runs (10 atoms, bands at 2 k-points): 32 s (36 k-points) and 37 s (48 k-points) on 16 vCPUs (AMD EPYC).", "HSE06+SOC single point with band energies (10 atoms, 36 k-points, bands at 2 k-points): 2.5 min on 32 vCPUs (AMD EPYC).", "Together these used 98 vCPU-minutes."]}}